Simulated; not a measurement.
{"formula": "BaPbCu2F8", "space_group": "I422", "property": "Bader charges", "method": {"name": "r²SCAN+U (U = 3 eV on Cu), with Bader's analysis of the density", "program": "our DFT code", "known_error": "In our tests on over 100 crystals, our DFT code's and VASP's mean charges of an element differed by 0.01 e in the median, and by about 0.3 e at most, in perchlorates, where our DFT code's match a calculation with all the electrons."}, "notes": ["A Bader charge is not an oxidation state: in a salt it's usually smaller, and in an alloy it also counts how the atoms share the space.", "Our own script averages the atoms' charges, and gives any maximum of the density on a bond between two like atoms of a non-metal or metalloid to those atoms.", "The values leave out spin–orbit coupling.", "The remaining notes are on the crystal's structure and ground state.", "In our tests on five chlorides and bromides, the gap in r²SCAN with a U was up to 1.5 eV too narrow. We have tested no fluoride, whose gap may be several eV too narrow.", "r²SCAN+U can choose the wrong magnetic order, or give one to a crystal that really has none.", "Where Cu is beyond divalent, the gap and the moments can be false: r²SCAN with a U gave both to LaCuO₃, whose films are paramagnetic metals (Wang et al., arXiv:2504.07369, 2025)."], "caution": "The crystal's structure or ground state is in some doubt; see the notes after the results.", "values": {"mean_charges_e": {"Ba": 1.74, "Pb": 1.65, "Cu": 1.39, "F": -0.77}, "mean_basin_volumes_Å3": {"Ba": 23.3, "Pb": 20.1, "Cu": 11.3, "F": 14.8}}, "structure": {"cell": {"a": 5.845, "c": 10.883}, "sites": [["Ba", "2a", 0, 0, 0], ["Pb", "2b", 0, 0, 0.5], ["Cu", "4d", 0, 0.5, 0.25], ["F", "16k", 0.1566, 0.3276, 0.3708]], "relaxed_in": "r²SCAN+U (U = 3 eV on Cu)", "starting_structure": "a calculated one, made by putting other elements into a structure from the Materials Project or the Crystallography Open Database and relaxing it with the learned potential PET-OMat"}, "ground_state": {"method": "r²SCAN+U", "program": "our DFT code", "energy_above_hull_meV_per_atom": 21, "magnetic_order": "antiferromagnetic", "kind_of_order_is_decided_in_this_method": false}, "notes_on_the_results": {"notes": ["The remaining notes are on the crystal's structure and ground state.", "The magnetic order is undecided, since the lowest states are too close to rank with confidence.", "The gap depends on the order: in r²SCAN+U and on the same k-points, another state, with a net moment of 2.0 μB per formula unit, has a gap that is 0.26 eV narrower."]}, "run_times": {"this_property": ["Our DFT code, r²SCAN+U single point with Bader charges (24 atoms, 100 k-points, spin-polarised): 44 s on 16 vCPUs (Intel Xeon)."]}}